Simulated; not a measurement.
{"formula": "CaPd6Au5", "space_group": "Immm", "property": "orbital make-up of the electronic states", "method": {"name": "r²SCAN, with Löwdin's projections of the states", "program": "our DFT code", "known_error": "In our tests on 61 crystals, our DFT code and VASP agreed within 0.05 eV on a centre and 1 point on a share nine times in ten, but another choice of orbitals often changes a share by 10 to 60% of itself, and typically moves a centre by 0.1 eV, or by 0.3 for an early metal's d and 0.7 for a metal's p."}, "notes": ["Our DFT code projects the states on free atoms' orbitals, made orthogonal by Löwdin's method, and our own script averages over energy, so counts and shares are approximate.", "A shell's centre is the mean energy of the middle 80% of its filled states, over all its element's atoms, and its marks are the means around their 10% and 90% points. Its count includes its share of the bonds, so a formally empty shell has one too.", "Energies are from the Fermi level, and states are counted down to −12 eV. A shell may have gaps between its marks, so its centre is a mean and needn't be a level. Weight in a distant band can pull a mark far out, and the centre too.", "Densities of states are of both spins, and are converged to about 5%, except beside narrow peaks and in dips. Those at the Fermi level are averaged over about 0.1 eV, so beside a steep edge they take in its tail.", "The rest of the states lies in shells that aren't named, such as most elements' outer s, or in no orbital, as between the atoms. Most metals' empty p shells aren't projected on, so their neighbours' counts and shares take in part of that weight.", "The empty d shell of Ca is projected on for the shares, and not for the counts.", "The d shell of Ca is wide enough to take in part of the neighbours' states, so its weight at the Fermi level can be too high.", "These states are calculated without spin–orbit coupling, which would split Au 5d."], "values": {"filled_shells": {"Pd 4d": {"electrons_per_atom": 9.5, "centre_eV": -1.99, "lower_mark_eV": -4.6, "upper_mark_eV": -0.6}, "Au 5d": {"electrons_per_atom": 9.7, "centre_eV": -3.84, "lower_mark_eV": -5.2, "upper_mark_eV": -1.3}}, "states_at_the_fermi_level_per_eV_per_atom": 0.31, "mean_states_per_eV_per_atom_in_ranges_from_the_fermi_level": {"−1.5 to 0 eV": 1.67, "−0.3 to 0 eV": 0.58, "0 to 0.3 eV": 0.25, "0 to 1.5 eV": 0.24}, "shares_at_the_fermi_level_percent": {"Pd 4d": 46, "Au 5d": 17, "Ca 3d": 3, "the rest": 34}, "states_at_the_fermi_level_per_eV_per_atom_of_its_element": {"Ca 3d": 0.1, "Pd 4d": 0.29, "Au 5d": 0.13}}, "structure": {"cell": {"a": 4.288, "b": 7.359, "c": 12.735}, "sites": [["Ca", "2a", 0, 0, 0], ["Pd", "4h", 0, 0.2362, 0.5], ["Pd", "8l", 0, 0.257, 0.1698], ["Au", "2d", 0.5, 0, 0.5], ["Au", "4i", 0, 0, 0.3296], ["Au", "4j", 0.5, 0, 0.1622]], "relaxed_in": "r²SCAN", "starting_structure": "a calculated one from the Alexandria database"}, "ground_state": {"method": "r²SCAN", "program": "our DFT code", "energy_above_hull_meV_per_atom": 18, "magnetic_order": "none"}, "notes_on_the_results": {"notes": ["Within 1.5 eV of the Fermi level the density of states, per eV and atom and averaged over about 0.1 eV, is highest (2.57) at −1.35 eV. It stays above half of that from −2.63 to −0.33 eV, which reaches beyond those 1.5 eV. Within 1.5 eV of the Fermi level it is lowest (0.22) at +0.35 eV."]}, "run_times": {"this_property": ["Our DFT code, r²SCAN single point with density of states, 2 runs (12 atoms, 9×9×9 k-mesh, 16×16×16 k-mesh for the density of states): 54 s to 2.4 min each on 16 vCPUs.", "Of these, the runs added for the analysis of the shells (methods run: r²SCAN) used 14 vCPU-minutes.", "Of these, the runs added for the analysis of the Fermi level (methods run: r²SCAN) used 39 vCPU-minutes.", "A calculation may also rest on runs that weren't added for it."]}}